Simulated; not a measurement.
{"formula": "NiRh5Ir6", "space_group": "Immm", "property": "Mössbauer parameters", "of": {"nucleus": "193Ir"}, "method": {"name": "r²SCAN", "program": "dft", "known_error": "These runs use the DFT code's usual PAW data, as the ground state did."}, "notes": ["The hyperfine field rests on the calculated magnetic order, leaves out its orbital and dipolar parts, which can be as large, and isn't given as a value. It has hardly been tested at this nucleus, and may be several times off.", "Spin–orbit coupling is left out, which can move the gradients at and beside Ir. In our tests it moved some heavy elements' by next to nothing, and Bi's in Bi₂Se₃ by over half.", "The gradients are those of the magnetic state, whose order, uneven filling of the orbitals or slight distortion can give a site a gradient or an asymmetry that the structure's symmetry forbids.", "Where the asymmetry is near 1, the signs and Vzz's axis say little.", "The remaining notes are on the crystal's structure and ground state.", "r²SCAN can give a metal moments that are too large, or that the real one lacks, and can choose the wrong order."], "values": {"sites": {"Ir1": {"isomer_shift_mm_per_s": 0.47, "quadrupole_splitting_mm_per_s": -0.74, "Vzz_1e21_V_per_m2": -4.55, "asymmetry": 0.6, "Vzz_axis": "along c", "contact_hyperfine_field_T": null}, "Ir2": {"isomer_shift_mm_per_s": 0.49, "quadrupole_splitting_mm_per_s": 0.39, "Vzz_1e21_V_per_m2": 2.17, "asymmetry": 1.0, "contact_hyperfine_field_T": null}}, "mean_isomer_shift_mm_per_s": 0.49}, "structure": {"cell": {"a": 3.802, "b": 7.602, "c": 11.414}, "sites": [["Ni", "2a", 0, 0, 0], ["Rh", "2d", 0.5, 0, 0.5], ["Rh", "4i", 0, 0, 0.3323], ["Rh", "4j", 0.5, 0, 0.1666], ["Ir", "4h", 0, 0.2526, 0.5], ["Ir", "8l", 0, 0.2484, 0.1655]], "relaxed_in": "r²SCAN", "starting_structure": "a calculated one from the Alexandria database"}, "ground_state": {"method": "r²SCAN", "program": "dft", "energy_above_hull_meV_per_atom": 36, "magnetic_order": "ferromagnetic"}, "notes_on_the_results": {"notes": ["The parameters are for atoms at rest. Velocities are for the γ ray of 73 keV. The splitting has the sign of eQVzz, for the ground level's tabulated quadrupole moment Q of +751 mb (Stone, IAEA, INDC(NDS)-0833, 2021). A site's number counts its element's sites in the structure's order.", "At Ir1 the calculation gives a contact hyperfine field of −9.5 T, counted as positive along the crystal's net spin moment.", "At Ir2 the asymmetry is so near 1 that the quadrupole splitting and Vzz have no sign.", "At Ir2 the calculation gives a contact hyperfine field of −8.2 T, counted as positive along the crystal's net spin moment.", "By Löwdin's projections in the DFT code, Ir1's d orbitals hold 7.87 electrons, and dxy + dx²−y² − (dxz + dyz)/2 − dz² is +0.03, with z along the axis of Vzz; Ir2's d orbitals hold 7.87 electrons, and dxy + dx²−y² − (dxz + dyz)/2 − dz² is +0.03, with z along the axis of Vzz. These counts move charge from anions to cations, so they compare only between sites with like neighbours, and to about 0.03 electron. A positive imbalance makes Vzz more positive, but uneven p orbitals, which aren't counted, often outweigh it.", "The isomer shift is against Ir metal, from the density at the nucleus by a straight line that is fitted to the measured shifts of 7 sites. So few sites make the known error itself unsure, and five of them are complex ions, which we calculated in salts of our own choice."]}, "run_times": {"this_property": ["r²SCAN single point with electric field gradients (12 atoms, 1,152 k-points, spin-polarised): 3.3 min on 16 vCPUs (Intel Xeon).", "r²SCAN single point with electric field gradients on a coarser k-mesh as a check (12 atoms, 540 k-points, spin-polarised): 4.4 min on 4 vCPUs (Intel Xeon).", "r²SCAN single point (12 atoms, 540 k-points, spin-polarised): 94 s on 16 vCPUs (Intel Xeon).", "Together these used 95 vCPU-minutes."]}}